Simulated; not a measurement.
{"film": "amorphous InGaZnO₄", "defect": "one added H", "method": "Plane-wave PAW DFT in VASP 6.6.1, with the potentials In_d, Ga_d_GW, Zn, O and H, at 450 eV, in a periodic amorphous cell of about 72 metal atoms, made self-consistent at the one k-point (¼, ¼, ¼). Each run begins with a rough one in PBEsol, which in a charged cell gives a BRMIX warning, as it starts from neutral atoms. Every run is a single point at a structure that r²SCAN relaxed in our DFT code, in a cell that a learned potential had quenched. A defect's structure is a minimum from a search about one site. It needn't be the lowest there, nor its charge the stable one. The cell has one defect for about 100 O, and a uniform background cancels any charge. Its O are matched to the perfect film's by the least movement, which also names any vacant site, and a distance from the defect is from the nearest of that site and its H. r²SCAN and LAK are meta-GGAs, and HSE06 is a screened hybrid. A shift is a core electron's binding energy, as XPS sees it, less its element's mean in the perfect cell. An initial-state shift has no hole, and is that of the depth of r²SCAN's 1s level, for the metals too. A shift with the hole comes from the cost in total energy of taking an electron from one atom's O 1s, In 3d, Ga 2p or Zn 2p shell and out of the cell, while the valence electrons relax, without spin, and the atoms and the other core electrons are held. That cost less the 1s level's depth is set against its mean over eight O, or two atoms of that metal, drawn at random from the perfect cell, and the difference is added to the initial-state shift. A defect's cell is aligned with the perfect one on the levels of the half of the atoms that lie furthest from the defect. The atoms described are any hydroxyl's O, the nearest metal to any H on metal and, where electrons are trapped, the nearby metal or pair of metals whose spheres gain most s electrons in r²SCAN. Beside an H, those must also match the metals that hold the electrons in our DFT code. If that leaves no O or no metal, the most changed one is added, which is that within 4 Å whose 1s level the defect moves most, up or down. In, Ga and Zn count as bonded to O within 2.65, 2.35 and 2.5 Å, and to H within 2.45, 2.2 and 2.25, and H to O within 1.3.", "film's_making": "The film is modelled by 8 cubic, periodic and stoichiometric cells of 168 atoms, with no surface and no hydrogen of their own. A learned potential cooled each from a melt, at 10 K/ps from 1,900 to 700 K, at no pressure. r²SCAN relaxed the cells to zero pressure, though a cube keeps a shear stress of about 1 GPa, and aged them: it put a vacancy (neutral, and +2) or a proton at each O, or a hydride beside each metal atom, relaxed, undid that and relaxed again, and kept any form that was over 0.04 eV lower with no O–O or metal–metal bond. A wider search can still find lower ones. A sputtered or ALD film isn't made so, and its structure may differ.", "known_errors": "An initial-state shift can have the wrong sign beside a defect: in our first 450 or so defects, r²SCAN's hole added 0.4 to 1.0 eV at a hydroxyl, and took 0.3 to 1.0 eV from a metal with trapped electrons, 0.2 ± 0.1 from a hydride's metal and 0.1 ± 0.2 from an O beside a vacancy. Beside a charged defect that was alone, with no free carriers, the shifts would be roughly 0.2 eV higher for each positive charge and lower for each negative one, which can be 100% of them, and that isn't added. The few drawn atoms leave the zero of the shifts with a hole unsure by about 0.04 eV, or 8% of a shift of 0.5 eV. In five defects' cells, a cutoff of 600 eV or four k-points moved r²SCAN's shifts by at most 0.01 eV, or 2% of their mean size. Between gases, such shifts were within about 5% of those of PySCF with all electrons, though each metal had only two or three gases. No larger cell was tried, and no second code has repeated a film.", "lab_check": "Against hydroxyls' measured O 1s shifts in eight crystalline hydroxides and oxyhydroxides, r²SCAN's were 14% (0.16 eV) off on average, mostly too small, which passes our bar of 25%. LAK's and HSE06's were 12% off. In amorphous InGaZnO₄, ZnGa₂O₄ and ZnAl₂O₄, seven separations of O 1s from a metal's line, less the same in that metal's own oxide, were 92% (0.23 eV) off in r²SCAN, which misses that bar, though the sources themselves scatter by 0.1 to 0.3 eV. The shifts of metal–metal bonds in GaSe and InSe had the right sign and were 33% too small, but are too few for a test. No shift at a vacancy or a hydride was checked.", "series": "XPS shifts: added H atoms in amorphous InGaZnO₄", "cell": {"name": "cell 4, site 73", "atoms_with_no_defect": "In24 Ga24 Zn24 O96", "side_Å": 12.96, "film's_density_g/cm³": 5.84}, "charge": "−1", "hydrogen_is": "a hydroxyl", "atoms_within_4_Å_of_the_defect_or_described_below,_by_their_numbers_in_this_cell,_xyz_in_Å": "H 168: 0.00 0.00 0.00; O 150: -0.89 0.09 -0.41; O 75: 1.91 0.23 -0.20; Ga 40: -0.85 1.69 -1.37; O 80: 0.61 -2.20 1.24; O 73: 0.66 0.80 2.48; In 22: -2.65 -0.55 0.63; O 153: 0.42 2.75 -0.48; In 13: 2.09 -1.87 -0.54; In 5: 2.55 1.17 1.61; In 10: 2.24 1.91 -1.39; O 147: 0.51 1.53 -2.83; In 4: 0.01 -1.14 3.07; O 93: -1.97 -0.68 2.64; O 135: -2.47 -2.57 0.26; Zn 65: -0.93 -3.33 1.06; O 113: -2.04 1.10 -2.80; O 152: -3.31 1.31 1.26; O 161: -2.15 3.02 -0.79; O 143: 0.34 -2.54 -2.82; In 3: -0.89 3.75 0.93", "about_this_form": ["In r²SCAN this form's highest filled level lies over the conduction edge or within 0.3 eV of it, so in a larger cell the band may take its electrons.", "Its H is bonded as at charge +1, and metals nearby trap the two further electrons. Except in Ga-rich films with no In, such forms nearly always lie over their site's form at +1 in HSE06, even with the Fermi level at the conduction edge."], "atoms": [{"line": "O 1s of atom 150", "is": "a hydroxyl's O", "neighbours_(and_how_many_O_each_metal_has)": "Ga at 1.86 Å (5 O), In at 2.14 Å (5 O); H at 0.982 Å", "from_the_defect_Å": 0.98, "in_the_perfect_film": "Ga at 1.84 Å (5 O), In at 2.07 Å (4 O), In at 2.11 Å (5 O)", "moved_from_there_Å": 0.3, "initial-state_shift_in_r²SCAN_eV": 0.5, "of_which_the_change_from_the_perfect_film_eV": 0.51, "shift_with_the_hole_eV": {"r²SCAN": 1.33, "LAK": 1.47, "HSE06": 1.32}}, {"line": "In 3d of atom 13", "is": "a metal with a share of the trapped electrons", "neighbours": "O at 2.14 and 2.33 Å; nearest metal Zn at 3.24 Å", "from_the_defect_Å": 2.86, "in_the_perfect_film": "O at 2.02, 2.07, 2.09 and 2.18 Å; nearest metal Ga at 3.34 Å", "moved_from_there_Å": 1.5, "s_electrons_gained_in_r²SCAN": 0.37, "initial-state_shift_in_r²SCAN_eV": -0.07, "of_which_the_change_from_the_perfect_film_eV": -0.67, "shift_with_the_hole_eV": {"r²SCAN": -0.74, "LAK": -0.7, "HSE06": -0.83}}], "other_atoms_within_4_Å": {"columns": "the atom (and its neighbours), its distance from the defect in Å, its initial-state shift in r²SCAN, and the change in that from the perfect film, in eV", "rows": ["O 75 (In3) 1.93 -0.71 -0.33", "Ga 40 (5 O) 2.33 0.08 0.06", "O 80 (In2Zn2) 2.60 -0.21 -0.61", "O 73 (In2Ga) 2.69 -0.42 -0.16", "In 22 (5 O) 2.78 -0.08 0.12", "O 153 (In2GaZn) 2.82 -0.40 -0.07", "In 5 (5 O) 3.24 -0.36 -0.13", "In 10 (6 O) 3.26 -0.09 0.03", "O 147 (In2Ga2) 3.26 0.12 -0.02", "In 4 (5 O) 3.27 -0.34 -0.25", "O 93 (In3) 3.36 -0.61 -0.08", "O 135 (InGaZn) 3.58 0.09 -0.01", "Zn 65 (4 O) 3.62 -0.18 -0.14", "O 113 (Ga3) 3.64 0.42 -0.03", "O 152 (In3) 3.77 -0.88 0.00", "O 161 (In3Ga) 3.79 0.12 0.06", "O 143 (GaZn2, was InGaZn2) 3.81 -0.12 -1.25", "In 3 (6 O) 3.96 0.24 0.01"]}, "initial-state_shifts_in_r²SCAN_of_the_cell's_95_O_other_than_a_hydroxyl's": {"mean_change_from_the_perfect_film_of_the_11_within_4_Å_eV": -0.23, "greatest_eV": {"here": 0.72, "at_the_same_sites_in_the_perfect_film": 1.13}, "number_over_+0.8_eV": {"here": 0, "at_the_same_sites_in_the_perfect_film": 1}}, "rough_addition_to_the_shifts_beside_the_defect_if_it_were_alone,_with_no_background_or_free_carriers,_as_a_point_charge_in_the_film's_calculated_static_permittivity_eV": -0.2, "mean_seconds_for_one_hole_on_16_vCPUs,_with_the_last_two_starting_from_r²SCAN's_orbitals": {"the start in PBEsol": 318, "r²SCAN": 568, "LAK": 642, "HSE06": 2701}, "run_times": ["r²SCAN ground state, with core levels and field gradients, in VASP, 2 runs (168 to 169 atoms): 467 to 1,881 s each on 16 vCPUs (AMD EPYC, Intel Xeon).", "single points with a core hole in r²SCAN, then LAK, then HSE06, in VASP, 2 runs (169 atoms): 3,749 to 4,713 s each on 16 vCPUs (AMD EPYC, Intel Xeon).", "LAK ground state, with core levels and field gradients, in VASP (169 atoms): 999 s on 16 vCPUs (AMD EPYC).", "HSE06 ground state, with core levels and field gradients, in VASP (169 atoms): 2,887 s on 16 vCPUs (AMD EPYC)."]}